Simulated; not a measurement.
{"material": "amorphous Lu₂O₃ on Ga₂AsSb", "family": "amorphous insulators on silicon, germanium and other cubic channels", "design": {"channel": "Ga2AsSb", "host": "Lu", "guest": null, "share": 0.5, "nitrogen": 0}, "what": "band alignment of amorphous Lu₂O₃ and Ga₂AsSb(001), as the mean of 10 stacks", "method": "A stack is periodic, with two abrupt interfaces on Ga₂AsSb(001), and has no native oxide, interlayer, hydrogen or fixed charge. Both of the channel's faces end in Ga. The insulator has just enough extra anions to take the electrons of the faces' cut bonds. The channel is an unstrained, ordered cell of eight atoms, and not a random alloy. The insulator was melted and quenched between the faces by the learned potential PET-MAD, with every mass set to 25 u, under restraints that keep the channel whole, its back bonds free of anions, the anions apart and the film unpolarised. Then r²SCAN relaxed it for up to about eight steps at one k-point, with the channel's inner planes held, and lined up the two sides by the potentials at their atoms. The insulator's edges are medians over 6 cells of the glass alone, which PET-MAD quenched and r²SCAN relaxed. They are from PBE0 with 1/ε∞ of exact exchange, in one snapshot of PET-MAD's zero-point and 300 K vibrations. The channel's edges are HSE06's at r²SCAN's lattice, with the valence edge raised as spin–orbit coupling raises r²SCAN's. The code is our DFT code, but for the channel's lattice and spin–orbit shift and the glass's ε∞, which are VASP's. The optical permittivity is from r²SCAN in VASP.", "check_against_measurements": {"summary": "This method failed its check, against internal photoemission from one group on 12 channels and photoemission from seven groups on silicon. Between channels, a change in the insulator's conduction edge over the channel's valence edge was 0.68 eV off (root mean square), where 0.5 was allowed and predicting no change gives 0.70. A change of insulator was 0.69 eV off for electrons, against 0.64, and 0.87 for holes, against 0.92. Without silica, both were about twice as far off as predicting no change. Against internal photoemission, the conduction edges of insulators other than silica lay 0.5 eV too low on silicon, on average, and 0.5 eV too high on germanium. Barriers for holes were 0.7 eV too high on average, and Al₂O₃'s and HfO₂'s on silicon 0.9 to 2.3 eV too high. Nine of the alloy channels weren't compared, SiGe among them. The channel's gap, which the barrier for electrons subtracts, is unchecked, as are the density, the permittivity and the bonds.", "properties": {}}, "caveats": ["The potential feels no long-range field, and it sets where the ions near the interface end up, and so the interface's dipole. Melting eight pairs again in r²SCAN moved their mean barriers by up to 0.7 eV, and the standard errors leave that out.", "A stack has a gap if r²SCAN gives it over 0.3 eV at its one k-point. The others are averaged in, and the mean is unsound if they are the majority.", "By our own rule, a cell is partly crystallised if its cations' strongest Bragg peak is over half a perfect crystal's. Glassy ones have 0.15 to 0.4 of it, and some lie between.", "The hybrid's gaps of these glasses can miss those of real films by about 2 eV either way. Silica's is 9.9 eV against a measured 8.9 (Afanas'ev and Stesmans, 2000)."], "percent_of_stacks_with_a_gap": 90.0, "channel_gap_ev": 0.405, "values": {"electron_barrier_ev": 2.14, "hole_barrier_ev": 2.95, "insulator_gap_ev": 5.494, "density_g_cm3": 9.266, "optical_permittivity": 3.665}, "standard_errors_of_sampling": {"electron_barrier_ev": 0.136, "hole_barrier_ev": 0.116, "insulator_gap_ev": 0.098, "density_g_cm3": 0.089, "optical_permittivity": 0.029}, "standard_deviation_between_stacks_ev": 0.346, "with_the_glass_edges_from": {"r2scan": {"electron_barrier_ev": 1.521, "hole_barrier_ev": 1.711}, "hse06": {"electron_barrier_ev": 1.812, "hole_barrier_ev": 2.585}, "dielectric_dependent_pbe0_at_rest": {"electron_barrier_ev": 2.224, "hole_barrier_ev": 3.117}}, "partly_crystallised_but_counted_with_the_rest": {"stacks": "1 of 10", "cells_of_the_glass": "2 of 6"}, "definitions": "The barrier for holes is the channel's valence edge less the insulator's, and that for electrons is the insulator's conduction edge less the channel's. By our own rule, the glass's valence edge passes over one filled level for every 20 anions, which in oxides usually puts it 0.2 to 0.7 eV under the highest, and with nitrogen can put it further. Its conduction edge passes over up to as many empty levels that are spread over fewer than ten atoms.", "run_times": ["r²SCAN and HSE06 on the channel's crystal in our DFT code (8 atoms): 91 s on 16 vCPUs (AMD EPYC).", "melt, quench and vibrations of the glass with PET-MAD, 6 runs (100 atoms): 776 to 1,995 s each on 4 vCPUs (AMD EPYC, Intel Xeon).", "r²SCAN relaxation of the glass in our DFT code, 6 runs (100 atoms): 135 to 831 s each on 16 vCPUs (AMD EPYC).", "levels of the glass in our DFT code, once with HSE06 and twice with dielectric-dependent PBE0, 6 runs (100 atoms): 531 to 915 s each on 16 vCPUs (AMD EPYC, Intel Xeon).", "melt and quench of the insulator on the channel with PET-MAD, 10 runs (240 atoms): 574 to 1,626 s each on 16 vCPUs (AMD EPYC, Intel Xeon).", "r²SCAN relaxation of the stack in our DFT code, 10 runs (240 atoms): 296 to 1,118 s each on 16 vCPUs (AMD EPYC, Intel Xeon)."]}